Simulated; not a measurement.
{"formula": "CaIrAl4", "space_group": "Pmma", "property": "relaxed structure and formation energy", "method": {"name": "r²SCAN", "program": "dft", "known_error": "On alloys and other crystals with few anions or none in our tests, it missed measured formation enthalpies by 0.05 eV per atom and volumes by 1.5% on average. Its competing phases and elements may have used any of our builds. Put on one zero, their energies agreed within 0.13 meV per atom in nine of ten, but about one magnetic run in fifty ended in another state."}, "notes": ["A learned potential took the relaxation's first steps, and DFT finished it. No distortion of lower symmetry was looked for, except any that an order of spins or orbitals brings, so the crystal may be unstable against one.", "The values with spin–orbit coupling rest on a further run, with no atom moved. All the others leave it out.", "The hull is built from a list of measured and predicted phases of these elements, in the same method. Most of those were relaxed by a learned potential and then loosely by DFT, which in a few left the potential's cell as it was.", "In our tests the cohesive energies of 22 transition metals missed by 0.4 eV per atom on average, and a compound carries its elements' errors in proportion.", "The states at the Fermi level are averaged over about 0.1 eV.", "A label such as Al1 counts that element's sites, in the structure's order.", "The formation energy is relative to fcc Ca, fcc Ir and fcc Al.", "Our list of phases has no other structure of this formula, so none was compared."], "values": {"formation_energy_eV_per_atom": -0.652, "energy_above_hull_meV_per_atom": 39, "cohesive_energy_eV_per_atom": 4.58, "band_gap_eV": 0.0, "states_at_fermi_level_per_eV_per_atom": 0.24, "unenhanced_sommerfeld_coefficient_mJ_per_K2_per_mol_of_atoms": 0.57, "density_g_per_cm3": 5.06, "volume_Å3_per_atom": 18.62, "magnetic_order": "none", "formation_energy_with_spin_orbit_eV_per_atom": -0.646, "band_gap_with_spin_orbit_eV": 0.0, "states_at_fermi_level_with_spin_orbit_per_eV_per_atom": 0.25, "dimensions_of_bonding": 3, "is_polar": false, "nearest_neighbours_Å": {"Ir–Al": 2.38, "Ca–Ir": 2.96}, "neighbours": {"Ca": "1 Ir at 2.96 Å and 12 Al at 3.11 to 3.33 Å", "Ir": "8 Al (2 at 2.38 and 6 at 2.61 Å) and 1 Ca at 2.96 Å", "Al1": "2 Ir at 2.38 Å (180° apart), 8 Al (4 at 2.85 and 4 at 2.96 Å) and 2 Ca at 3.33 Å [distorted cuboctahedron]", "Al2": "2 Ir at 2.61 Å, 8 Al (2 at 2.83, 4 at 2.85 and 2 at 3.06 Å) and 2 Ca at 3.11 Å [distorted cuboctahedron]", "Al3": "2 Ir at 2.61 Å, 6 Al at 2.83 to 3.06 Å and 4 Ca (2 at 3.28 and 2 at 3.31 Å)"}, "lowest_mixture_of_other_formulas": [{"formula": "Ca2Ir3Al9", "space_group": "Cmcm", "share_of_atoms": 0.667, "formation_energy_eV_per_atom": -0.805}, {"formula": "CaAl2", "space_group": "Fd-3m", "share_of_atoms": 0.179, "formation_energy_eV_per_atom": -0.363, "structure_is_from": "the Materials Project"}, {"formula": "CaIr2Al10", "space_group": "Cmcm", "share_of_atoms": 0.155, "formation_energy_eV_per_atom": -0.58, "structure_is_from": "Alexandria"}], "energy_above_that_mixture_meV_per_atom": 39}, "structure": {"cell": {"a": 7.913, "b": 4.061, "c": 6.953}, "sites": [["Ca", "2e", 0.25, 0, 0.3853], ["Ir", "2e", 0.25, 0, 0.8103], ["Al", "2a", 0, 0, 0], ["Al", "2f", 0.25, 0.5, 0.0473], ["Al", "4j", 0.0664, 0.5, 0.6987]], "relaxed_in": "r²SCAN", "before_relaxation": {"source": "a calculated one from the Open Quantum Materials Database", "space_group": "Pmma", "cell": {"a": 7.978, "b": 4.061, "c": 6.997}, "sites": [["Ca", "2e", 0.25, 0, 0.385], ["Ir", "2e", 0.25, 0, 0.8101], ["Al", "2a", 0, 0, 0], ["Al", "2f", 0.25, 0.5, 0.0494], ["Al", "4j", 0.0649, 0.5, 0.6955]]}}, "notes_on_the_results": {"notes": ["The relaxed crystal is itself among the listed phases, one built by analogy with a form of CaIrIn₄.", "No moments survive from a start with parallel spins."]}, "run_times": {"relaxation_and_ground_state": ["The learned potential PET-MAD, first guess at the structure, which DFT may not use (12 atoms): 9 s on 4 vCPUs (AMD EPYC).", "r²SCAN single point, 3 runs (12 atoms): from 10 s (160 k-points, light settings) to 15 s (54 k-points, spin-polarised) on 4 vCPUs (AMD EPYC), summing to 38 s.", "r²SCAN single point (12 atoms, 400 k-points): 8 s on 16 vCPUs (AMD EPYC).", "r²SCAN relaxation, 2 runs (12 atoms): 6 s (168 k-points, 5 steps) and 15 s (400 k-points, 4 steps) on 16 vCPUs (AMD EPYC).", "r²SCAN single point with band energies (12 atoms, 224 k-points, bands at 184 k-points): 10 s on 16 vCPUs (AMD EPYC).", "r²SCAN single point with density of states (12 atoms, 108 k-points, 864-point k-mesh for the density of states): 9 s on 16 vCPUs (AMD EPYC).", "r²SCAN+SOC single point with density of states (12 atoms, 108 k-points, 864-point k-mesh for the density of states): 30 s on 16 vCPUs (AMD EPYC).", "Together these used 24 vCPU-minutes."]}}